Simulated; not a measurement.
{"material": "amorphous Nd₀.₉La₀.₁O₁.₅ on 4H-SiC", "family": "amorphous insulators on GaN and silicon carbide", "design": {"channel": "4H-SiC", "host": "Nd", "guest": "La", "share": 0.1, "nitrogen": 0}, "what": "one cell of amorphous Nd₀.₉La₀.₁O₁.₅", "formula": "La4Nd34O57", "method": "Quenched from the melt with the learned potential PET-MAD, which also gave the vibrations, and relaxed with its cell in r²SCAN (our DFT code). The gap with vibrations is from one snapshot, so its difference from the gap at rest is noisy. A gap is at Γ. It passes over one filled level for every 20 anions, and up to as many empty ones that are spread over fewer than ten atoms. The optical permittivity is from r²SCAN in VASP.", "check_against_measurements": {"summary": "Barriers for holes were compared with 18 photoemission values from three groups, mostly of simple oxides on GaN. A change of insulator within one group's values was 0.63 eV off, against 1.03 eV for predicting no change, but among the metal oxides alone it was hardly better than predicting no change. Barriers for electrons failed the same check (1.6 eV off, no better than no change), and oxynitrides, the interface's own dipole and the other properties are unchecked.", "properties": {"barrier for holes": {"bar": "missed, with an error in a change of 0.63 eV, where 0.5 was allowed and predicting no change gives 1.03", "least_change_taken_as_resolved": "0.65 eV"}}, "failed": {"barrier for electrons": "an error in a change of 1.63 eV, against a bar of 0.50 and 1.60 for predicting no change"}}, "known_limit": "Against 12 measured cases on GaN and SiC, ten of this method's conduction edges were within about 0.8 eV, as often high as low. MgO's was about 3 eV too low, and that of an oxide of Al and Ti 1.5 eV too high. So a change in the barrier for electrons between insulators was no better than predicting none. Where our DFT code holds a lanthanide's 4f shell in the core, it uses pslibrary's PAW files with an added f projector. That projector was set by agreement with VASP, so a repeat in VASP isn't wholly independent.", "caveats": ["The learned potential treated Nd as La. DFT has Nd with its 4f shell in the core, so the edges leave out any 4f levels.", "By our own rule, a cell is partly crystallised if its cations' strongest Bragg peak is over half a perfect crystal's. Glassy ones have 0.15 to 0.4 of it, and some lie between.", "The hybrid's gaps of these glasses can miss those of real films by about 2 eV either way. Silica's is 9.9 eV against a measured 8.9 (Afanas'ev and Stesmans, 2000), and MgO's barriers on GaN are 2.3 eV for holes and 0.1 for electrons, against a measured 1.2 and 2.8 (Supardan and colleagues, 2019)."], "quench_ps": 13.8, "partly_crystallised": false, "density_g_cm3": 6.536, "optical_permittivity_zz": 4.212, "gap_ev": {"r2scan": 3.572, "hse06": 4.51, "dielectric_dependent_pbe0": 5.139, "dielectric_dependent_pbe0_with_vibrations": 4.926}, "cations": {"La": {"anions_around": 6.0, "median_bond_angstrom": 2.438}, "Nd": {"anions_around": 6.147, "median_bond_angstrom": 2.402}}, "largest_force_left_ev_angstrom": 0.049, "structure_from_learned_potential": {"lattice_angstrom": [[11.943, 0.0, 0.0], [0.0, 11.943, 0.0], [0.0, 0.0, 11.943]], "sites_fractional": [["Nd", 0.72, 0.4743, 0.5994], ["O", 0.1717, 0.1684, 0.0529], ["Nd", 0.6961, 0.6196, 0.1102], ["Nd", 0.2196, 0.3354, 0.9263], ["O", 0.1196, 0.4409, 0.7999], ["Nd", 0.9907, 0.5332, 0.9099], ["Nd", 0.4239, 0.7094, 0.974], ["O", 0.6501, 0.053, 0.1535], ["O", 0.4592, 0.7355, 0.4088], ["Nd", 0.9627, 0.6329, 0.594], ["O", 0.0724, 0.509, 0.279], ["O", 0.8607, 0.1603, 0.7867], ["O", 0.2548, 0.8877, 0.334], ["Nd", 0.3207, 0.0517, 0.9788], ["O", 0.8735, 0.4761, 0.7433], ["Nd", 0.8268, 0.906, 0.6826], ["O", 0.6409, 0.6082, 0.2974], ["La", 0.6867, 0.6796, 0.816], ["O", 0.8544, 0.2508, 0.2736], ["O", 0.0644, 0.7007, 0.8637], ["O", 0.9424, 0.3139, 0.9758], ["Nd", 0.4487, 0.8449, 0.2376], ["O", 0.5396, 0.8151, 0.845], ["Nd", 0.567, 0.1007, 0.3302], ["Nd", 0.9366, 0.8048, 0.9946], ["Nd", 0.7901, 0.3259, 0.8572], ["O", 0.0984, 0.942, 0.9523], ["Nd", 0.5036, 0.4288, 0.8473], ["O", 0.8214, 0.7695, 0.1579], ["O", 0.8366, 0.4904, 0.196], ["O", 0.0764, 0.7075, 0.4485], ["Nd", 0.4898, 0.9625, 0.7305], ["O", 0.3865, 0.079, 0.2482], ["O", 0.57, 0.5898, 0.9557], ["Nd", 0.1468, 0.919, 0.169], ["O", 0.3254, 0.885, 0.0741], ["O", 0.8251, 0.6309, 0.9543], ["O", 0.7657, 0.7212, 0.6343], ["Nd", 0.1816, 0.412, 0.4204], ["Nd", 0.5713, 0.2117, 0.0604], ["O", 0.5659, 0.2896, 0.2347], ["O", 0.8733, 0.9854, 0.0547], ["La", 0.9721, 0.1801, 0.4062], ["O", 0.1228, 0.1996, 0.8093], ["O", 0.0932, 0.484, 0.5831], ["La", 0.1546, 0.8505, 0.7713], ["O", 0.8928, 0.039, 0.5298], ["O", 0.0124, 0.0031, 0.2966], ["Nd", 0.6751, 0.7449, 0.4389], ["O", 0.6386, 0.2183, 0.4576], ["O", 0.2733, 0.7273, 0.6792], ["O", 0.3041, 0.9967, 0.7961], ["Nd", 0.9969, 0.115, 0.9481], ["O", 0.0005, 0.8246, 0.6525], ["O", 0.6449, 0.3555, 0.968], ["O", 0.8549, 0.814, 0.393], ["O", 0.3886, 0.26, 0.0125], ["Nd", 0.2442, 0.1436, 0.6756], ["O", 0.5789, 0.4454, 0.4663], ["Nd", 0.2037, 0.5899, 0.1567], ["O", 0.3864, 0.6662, 0.1751], ["O", 0.1247, 0.2297, 0.539], ["O", 0.3435, 0.27, 0.4083], ["O", 0.8364, 0.5686, 0.4594], ["Nd", 0.2757, 0.0774, 0.4186], ["Nd", 0.4734, 0.2997, 0.5503], ["O", 0.584, 0.5439, 0.7176], ["Nd", 0.718, 0.3801, 0.3257], ["Nd", 0.0131, 0.3269, 0.6745], ["O", 0.3161, 0.5464, 0.493], ["Nd", 0.2628, 0.5299, 0.699], ["O", 0.5202, 0.0538, 0.9124], ["Nd", 0.3052, 0.2649, 0.2044], ["Nd", 0.9857, 0.3586, 0.1668], ["O", 0.5724, 0.7949, 0.0865], ["O", 0.791, 0.8545, 0.8634], ["Nd", 0.4566, 0.5465, 0.3406], ["O", 0.3401, 0.5318, 0.8887], ["O", 0.414, 0.0979, 0.5601], ["O", 0.1243, 0.4565, 0.0455], ["O", 0.3516, 0.3325, 0.7152], ["O", 0.6562, 0.9888, 0.6504], ["O", 0.6282, 0.9096, 0.342], ["Nd", 0.2763, 0.745, 0.4849], ["O", 0.1218, 0.261, 0.2918], ["O", 0.1919, 0.9703, 0.5664], ["O", 0.6464, 0.3119, 0.7023], ["Nd", 0.9315, 0.648, 0.2961], ["Nd", 0.7465, 0.1628, 0.6085], ["La", 0.8138, 0.9462, 0.2415], ["O", 0.0701, 0.7455, 0.1558], ["Nd", 0.6584, 0.9349, 0.9891], ["O", 0.8664, 0.3069, 0.5372], ["O", 0.3033, 0.4512, 0.2528], ["Nd", 0.0281, 0.8992, 0.4664]]}, "structure_after_r2scan": {"lattice_angstrom": [[11.642, -0.14, -0.268], [-0.14, 11.311, -0.061], [-0.268, -0.061, 12.302]], "sites_fractional": [["Nd", 0.7252, 0.4724, 0.6069], ["O", 0.1523, 0.1228, 0.0974], ["Nd", 0.6968, 0.6139, 0.0915], ["Nd", 0.2347, 0.3623, 0.9324], ["O", 0.1117, 0.421, 0.7965], ["Nd", 0.9711, 0.51, 0.8999], ["Nd", 0.4259, 0.7259, 0.9724], ["O", 0.6396, 0.0724, 0.1439], ["O", 0.4579, 0.7248, 0.3931], ["Nd", 0.9601, 0.6304, 0.5707], ["O", 0.0673, 0.5063, 0.2732], ["O", 0.8937, 0.1407, 0.7703], ["O", 0.2306, 0.8915, 0.3732], ["Nd", 0.2827, 0.0461, 0.9756], ["O", 0.8607, 0.428, 0.7532], ["Nd", 0.8585, 0.945, 0.7013], ["O", 0.6415, 0.6047, 0.2775], ["La", 0.6833, 0.7051, 0.8007], ["O", 0.8421, 0.2486, 0.2788], ["O", 0.0643, 0.6879, 0.8668], ["O", 0.9157, 0.3004, 0.9796], ["Nd", 0.4623, 0.8366, 0.2301], ["O", 0.5442, 0.8523, 0.8582], ["Nd", 0.5586, 0.1158, 0.3077], ["Nd", 0.9505, 0.7993, 0.9934], ["Nd", 0.7603, 0.2712, 0.8489], ["O", 0.0983, 0.9398, 0.9254], ["Nd", 0.5082, 0.4428, 0.8389], ["O", 0.8264, 0.7649, 0.1494], ["O", 0.8323, 0.4905, 0.1874], ["O", 0.084, 0.6977, 0.4456], ["Nd", 0.5194, 0.0174, 0.7517], ["O", 0.3687, 0.0639, 0.2731], ["O", 0.572, 0.6111, 0.9345], ["Nd", 0.1578, 0.9382, 0.2023], ["O", 0.322, 0.8861, 0.0846], ["O", 0.8238, 0.6356, 0.9433], ["O", 0.7635, 0.6836, 0.622], ["Nd", 0.1757, 0.4126, 0.4174], ["Nd", 0.5677, 0.2405, 0.0629], ["O", 0.5489, 0.3222, 0.2321], ["O", 0.88, 0.9904, 0.0596], ["La", 0.9695, 0.1824, 0.407], ["O", 0.1645, 0.1825, 0.8582], ["O", 0.0835, 0.4757, 0.582], ["La", 0.16, 0.8413, 0.7637], ["O", 0.8917, 0.0417, 0.5287], ["O", 0.0054, 0.0018, 0.3094], ["Nd", 0.68, 0.7261, 0.4339], ["O", 0.6158, 0.2297, 0.4468], ["O", 0.2744, 0.7166, 0.6691], ["O", 0.3263, 0.9958, 0.8022], ["Nd", 0.9983, 0.1124, 0.9575], ["O", 0.9958, 0.8184, 0.645], ["O", 0.6486, 0.3773, 0.9622], ["O", 0.8568, 0.8056, 0.3895], ["O", 0.3722, 0.2371, 0.0275], ["Nd", 0.2498, 0.1504, 0.6975], ["O", 0.5869, 0.4697, 0.4656], ["Nd", 0.1964, 0.5916, 0.1535], ["O", 0.3915, 0.6534, 0.1569], ["O", 0.1352, 0.2276, 0.5428], ["O", 0.3423, 0.2737, 0.4079], ["O", 0.8287, 0.5569, 0.4377], ["Nd", 0.2856, 0.081, 0.4524], ["Nd", 0.4661, 0.3294, 0.5516], ["O", 0.579, 0.5416, 0.7079], ["Nd", 0.7243, 0.403, 0.333], ["Nd", 0.0005, 0.308, 0.6722], ["O", 0.3259, 0.5213, 0.5027], ["Nd", 0.2502, 0.5186, 0.6946], ["O", 0.6159, 0.1165, 0.8983], ["Nd", 0.2892, 0.2489, 0.213], ["Nd", 0.9704, 0.3518, 0.1651], ["O", 0.5796, 0.8022, 0.0879], ["O", 0.8076, 0.8713, 0.8649], ["Nd", 0.4597, 0.5295, 0.3205], ["O", 0.3377, 0.5349, 0.8869], ["O", 0.4179, 0.1177, 0.5943], ["O", 0.1111, 0.4511, 0.0422], ["O", 0.3562, 0.3415, 0.7201], ["O", 0.6714, 0.9725, 0.6515], ["O", 0.6285, 0.9217, 0.337], ["Nd", 0.2883, 0.7292, 0.4864], ["O", 0.1115, 0.2585, 0.2928], ["O", 0.184, 0.9805, 0.5917], ["O", 0.6373, 0.289, 0.6882], ["Nd", 0.9325, 0.651, 0.2835], ["Nd", 0.727, 0.1532, 0.5721], ["La", 0.8124, 0.9441, 0.243], ["O", 0.0744, 0.7545, 0.1611], ["Nd", 0.6788, 0.9486, 0.9928], ["O", 0.8543, 0.3102, 0.5344], ["O", 0.2897, 0.4473, 0.2512], ["Nd", 0.0356, 0.8968, 0.4711]]}, "run_times": ["r²SCAN and HSE06 on the channel's crystal in our DFT code (8 atoms): 8 s on 16 vCPUs (Intel Xeon).", "melt, quench and vibrations of the glass with PET-MAD, 6 runs (95 atoms): 1,257 to 1,837 s each on 4 vCPUs (AMD EPYC).", "r²SCAN relaxation of the glass in our DFT code, 6 runs (95 atoms): 198 to 1,116 s each on 16 vCPUs (Intel Xeon).", "levels of the glass in our DFT code, once with HSE06 and twice with dielectric-dependent PBE0, 6 runs (95 atoms): 333 to 996 s each on 16 vCPUs (AMD EPYC, Intel Xeon).", "melt and quench of the insulator on the channel with PET-MAD, 10 runs (265 atoms): 1,030 to 1,501 s each on 16 vCPUs (AMD EPYC).", "r²SCAN relaxation of the stack in our DFT code, 10 runs (361 atoms): 321 to 881 s each on 16 vCPUs (Intel Xeon)."]}